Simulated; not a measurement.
{"formula": "YSbTe", "space_group": "I4/mmm", "property": "orbital make-up of the electronic states", "method": {"name": "r²SCAN+rVV10, with Löwdin's projections of the states", "program": "our DFT code", "known_error": "In our tests on 61 crystals, our DFT code and VASP agreed within 0.05 eV on a centre and 1 point on a share nine times in ten, but another choice of orbitals often changes a share by 10 to 60% of itself, and typically moves a centre by 0.1 eV, or by 0.3 for an early metal's d and 0.7 for a metal's p."}, "notes": ["Our DFT code projects the states on free atoms' orbitals, made orthogonal by Löwdin's method, and our own script averages over energy, so counts and shares are approximate.", "A shell's centre is the mean energy of the middle 80% of its filled states, over all its element's atoms, and its marks are the means around their 10% and 90% points. Its count includes its share of the bonds, so a formally empty shell has one too.", "Energies are from the Fermi level, and states are counted down to −17 eV. A shell may have gaps between its marks, so its centre is a mean and needn't be a level. Weight in a distant band can pull a mark far out, and the centre too.", "Densities of states are of both spins, and are converged to about 5%, except beside narrow peaks and in dips. Those at the Fermi level are averaged over about 0.1 eV, so beside a steep edge they take in its tail.", "The rest of the states lies in shells that aren't named, such as most elements' outer s, or in no orbital, as between the atoms. Most metals' empty p shells aren't projected on, so their neighbours' counts and shares take in part of that weight.", "The d shell of Y is wide enough to take in part of the neighbours' states, so its weight in the filled states and at the Fermi level can be too high.", "These states are calculated without spin–orbit coupling, which would split Sb 5p and Te 5p."], "caution": "Some of these results are doubtful; see the notes after them.", "structure": {"cell": {"a": 4.248, "c": 18.658}, "sites": [["Y", "4e", 0, 0, 0.1393], ["Sb", "4c", 0, 0.5, 0], ["Te", "4e", 0, 0, 0.3113]], "relaxed_in": "r²SCAN+rVV10", "starting_structure": "a calculated one from the Alexandria database"}, "values": {"filled_shells": {"Y 4d": {"electrons_per_atom": 2.0, "centre_eV": null, "lower_mark_eV": null, "upper_mark_eV": -0.8}, "Sb 5s": {"electrons_per_atom": 1.7, "centre_eV": -9.26, "lower_mark_eV": -11.7, "upper_mark_eV": -3.9}, "Sb 5p": {"electrons_per_atom": 3.4, "centre_eV": null, "lower_mark_eV": null, "upper_mark_eV": -0.8}, "Te 5s": {"electrons_per_atom": 1.7, "centre_eV": -10.9, "lower_mark_eV": -11.6, "upper_mark_eV": -9.7}, "Te 5p": {"electrons_per_atom": 4.5, "centre_eV": -2.51, "lower_mark_eV": -4.3, "upper_mark_eV": -0.9}}, "states_at_the_fermi_level_per_eV_per_atom": 0.13, "mean_states_per_eV_per_atom_in_ranges_from_the_fermi_level": {"−1.5 to 0 eV": 0.56, "−0.3 to 0 eV": 0.26, "0 to 0.3 eV": 0.075, "0 to 1.5 eV": 0.14}, "shares_at_the_fermi_level_percent": {"Sb 5p": 43, "Te 5p": 36, "Y 4d": 12, "Sb 5s": 5, "Te 5s": 1, "the rest": 4}, "states_at_the_fermi_level_per_eV_per_atom_of_its_element": {"Y 4d": 0.05, "Sb 5s": 0.018, "Sb 5p": 0.17, "Te 5s": 0.002, "Te 5p": 0.14}}, "ground_state": {"method": "r²SCAN+rVV10", "program": "our DFT code", "energy_above_hull_meV_per_atom": 24, "magnetic_order": "none"}, "notes_on_the_results": {"notes": ["Part of Y 4d lies far down, among the s bands, which pull its lower mark down to −9.0 eV, and can pull its centre too, which comes out at −2.79 eV, so neither is given as a value.", "Part of Sb 5p lies far down, among the s bands, which pull its lower mark down to −7.3 eV, and can pull its centre too, which comes out at −2.97 eV, so neither is given as a value.", "Averaged over about 0.1 eV, the curve that gives the ranges' means has 0.059 at its own Fermi level, so the figures at the Fermi level depend much on how the states are smeared and sampled.", "Within 1.5 eV of the Fermi level the density of states, per eV and atom and averaged over about 0.1 eV, is highest (1.08) at the lower end of that range. Within 1.5 eV of the Fermi level it is lowest (0.055) at +0.05 eV.", "The remaining notes are on the crystal's structure and ground state.", "The crystal lies 24 meV per atom above another structure of this formula, one built by analogy with a form of LaSbTe, in space group Pnma."]}, "run_times": {"this_property": ["Our DFT code, r²SCAN+rVV10 single point with density of states (6 atoms, 9×9×9 k-mesh, 16×16×16 k-mesh for the density of states): 22 s on 16 vCPUs (AMD EPYC)."]}}